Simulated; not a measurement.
{"formula": "Bi6VO8(PO4)2", "space_group": "C2", "property": "electric field gradients and quadrupole couplings", "method": {"name": "r²SCAN+U (U = 1 eV on V)", "program": "dft", "known_error": "In our tests on 74 crystals, none a known magnet or with a U, 83 quadrupole couplings lay typically 10% from the measured ones, but small ones can be far off, and in four salts with nearly degenerate d orbitals Fe's Mössbauer splittings were mostly 1.6 to 3 times too large."}, "notes": ["The gradients are for atoms at rest. Vzz is the tensor's principal value of largest size. A coupling is the size of eQVzz/h, for the isotope's tabulated quadrupole moment Q (Stone, IAEA, INDC(NDS)-0833, 2021, and for Bi arXiv:2503.19488). A site's number counts its element's sites in the structure's order. The gradients are calculated with harder PAW data than usual, which can change the gradients at elements other than Bi by about a tenth.", "Spin–orbit coupling is left out, which can move the gradients at and beside Bi. In our tests it moved some heavy elements' by next to nothing, and Bi's in Bi₂Se₃ by over half.", "The gradients are those of the magnetic state, whose order, uneven filling of the orbitals or slight distortion can give a site a gradient or an asymmetry that the structure's symmetry forbids. Where it makes a site's atoms differ, the largest is given. An NQR line leaves out the hyperfine field of that order, which would split it.", "The remaining notes are on the crystal's structure and ground state.", "r²SCAN+U can choose the wrong magnetic order, or give one to a crystal that really has none.", "A U can give moments to a compound with one d electron that really has none, as it does the metal SrVO₃, and VO₂, whose ions really pair."], "caution": "Some of these results are doubtful; see the notes after them.", "values": {"sites": {"Bi1": {"Vzz_1e21_V_per_m2": -32.2, "asymmetry": 0.23, "Vzz_axis": "at 38° to its shortest bond (to O)", "isotope": "209Bi", "quadrupole_coupling_size_MHz": 329, "highest_NQR_line_MHz": 54.6}, "Bi2": {"Vzz_1e21_V_per_m2": -19.2, "asymmetry": 0.55, "Vzz_axis": "at 44° to its shortest bond (to O)", "isotope": "209Bi", "quadrupole_coupling_size_MHz": 196, "highest_NQR_line_MHz": 31.9}, "Bi3": {"Vzz_1e21_V_per_m2": -36.5, "asymmetry": 0.4, "Vzz_axis": "at 40° to its shortest bond (to O)", "isotope": "209Bi", "quadrupole_coupling_size_MHz": 373, "highest_NQR_line_MHz": 61.3}, "V": {"Vzz_1e21_V_per_m2": -7.94, "asymmetry": 0.09, "isotope": "51V", "quadrupole_coupling_size_MHz": 9.98, "highest_NQR_line_MHz": 2.14}, "P": {"Vzz_1e21_V_per_m2": -3.09, "asymmetry": 0.87}, "O1": {"Vzz_1e21_V_per_m2": 1.41, "asymmetry": 0.12, "isotope": "17O", "quadrupole_coupling_size_MHz": 0.872, "highest_NQR_line_MHz": 0.261}, "O2": {"Vzz_1e21_V_per_m2": -0.73, "asymmetry": 0.95, "isotope": "17O", "quadrupole_coupling_size_MHz": 0.454, "highest_NQR_line_MHz": 0.121}, "O3": {"Vzz_1e21_V_per_m2": 9.09, "asymmetry": 0.13, "isotope": "17O", "quadrupole_coupling_size_MHz": 5.63, "highest_NQR_line_MHz": 1.68}, "O4": {"Vzz_1e21_V_per_m2": 9.91, "asymmetry": 0.17, "isotope": "17O", "quadrupole_coupling_size_MHz": 6.13, "highest_NQR_line_MHz": 1.83}, "O5": {"Vzz_1e21_V_per_m2": 8.27, "asymmetry": 0.18, "isotope": "17O", "quadrupole_coupling_size_MHz": 5.12, "highest_NQR_line_MHz": 1.53}, "O6": {"Vzz_1e21_V_per_m2": 1.64, "asymmetry": 0.35, "isotope": "17O", "quadrupole_coupling_size_MHz": 1.02, "highest_NQR_line_MHz": 0.298}, "O7": {"Vzz_1e21_V_per_m2": 3.4, "asymmetry": 0.77, "isotope": "17O", "quadrupole_coupling_size_MHz": 2.11, "highest_NQR_line_MHz": 0.578}, "O8": {"Vzz_1e21_V_per_m2": -3.62, "asymmetry": 0.83, "isotope": "17O", "quadrupole_coupling_size_MHz": 2.24, "highest_NQR_line_MHz": 0.61}, "O9": {"Vzz_1e21_V_per_m2": 7.47, "asymmetry": 0.06, "isotope": "17O", "quadrupole_coupling_size_MHz": 4.62, "highest_NQR_line_MHz": 1.39}}}, "structure": {"cell": {"a": 15.121, "b": 5.393, "c": 11.253, "beta": 132.34}, "sites": [["Bi", "4c", 0.0102, 0, 0.3451], ["Bi", "4c", 0.1661, 0.4983, 0.6736], ["Bi", "4c", 0.1751, 0.5358, 0.0138], ["V", "2a", 0, 0.9753, 0], ["P", "4c", 0.1289, 0.4609, 0.2722], ["O", "2b", 0, 0.2413, 0.5], ["O", "2b", 0, 0.7492, 0.5], ["O", "4c", 0.0508, 0.6893, 0.1688], ["O", "4c", 0.0601, 0.2235, 0.167], ["O", "4c", 0.136, 0.4404, 0.4134], ["O", "4c", 0.1398, 0.9291, 0.0545], ["O", "4c", 0.1501, 0.2359, 0.8211], ["O", "4c", 0.1524, 0.7392, 0.8252], ["O", "4c", 0.2497, 0.4742, 0.3164]], "relaxed_in": "r²SCAN+U (U = 1 eV on V)", "starting_structure": "a guess, made by putting other elements into another crystal's structure, and relaxing or resizing it with learned potentials"}, "ground_state": {"method": "r²SCAN+U", "program": "dft", "energy_above_hull_meV_per_atom": 0, "magnetic_order": "antiferromagnetic"}, "notes_on_the_results": {"notes": ["By Löwdin's projections, Bi1's p orbital along the axis of Vzz holds 0.60 electrons, and the two across it 0.49 each on average; Bi2's p orbital along the axis of Vzz holds 0.56 electrons, and the two across it 0.50 each on average; Bi3's p orbital along the axis of Vzz holds 0.60 electrons, and the two across it 0.50 each on average. These counts move charge from anions to cations, so they compare only between sites with like neighbours, and to about 0.03 electron. In our tests an imbalance of under 0.2 electron followed the gradient poorly.", "Where the asymmetry is near 1, Vzz's sign and axis say little.", "The remaining notes are on the crystal's structure and ground state.", "The electrons with a U may settle in several states, and this is the lowest that a search found in this cell."]}, "run_times": {"this_property": ["r²SCAN+U single point with electric field gradients (50 atoms, 72 k-points, spin-polarised, 800 eV cutoff): 4.2 min on 32 vCPUs (AMD EPYC).", "r²SCAN+U single point (50 atoms, 72 k-points, spin-polarised): 3.5 min on 16 vCPUs (AMD EPYC).", "Together these used 3.2 vCPU-hours."]}}